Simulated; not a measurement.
{"formula": "Ba6Rh2PdAu", "space_group": "R3", "property": "electric field gradients and quadrupole couplings", "method": {"name": "r²SCAN", "program": "our DFT code", "known_error": "These runs use's own PAW data, which differ from the ground state's."}, "notes": ["The gradients are for atoms at rest. Vzz is the tensor's principal value of largest size. A coupling is the size of eQVzz/h, for the isotope's tabulated quadrupole moment Q (Stone, IAEA, INDC(NDS)-0833, 2021). A site's number counts its element's sites in the structure's order.", "Spin–orbit coupling is left out, which can move the gradients at and beside Au. In our tests it moved some heavy elements' by next to nothing, and Bi's in Bi₂Se₃ by over half."], "values": {"sites": {"Ba1": {"Vzz_1e21_V_per_m2": 5.68, "asymmetry": 0.28, "isotope": "137Ba", "quadrupole_coupling_size_MHz": 32.4, "highest_NQR_line_MHz": 16.4}, "Ba2": {"Vzz_1e21_V_per_m2": 4.83, "asymmetry": 0.41, "isotope": "137Ba", "quadrupole_coupling_size_MHz": 27.6, "highest_NQR_line_MHz": 14.2}, "Rh1": {"Vzz_1e21_V_per_m2": -1.64, "asymmetry": 0.0}, "Rh2": {"Vzz_1e21_V_per_m2": -0.51, "asymmetry": 0.0}, "Pd": {"Vzz_1e21_V_per_m2": -3.13, "asymmetry": 0.0, "isotope": "105Pd", "quadrupole_coupling_size_MHz": 50.0, "highest_NQR_line_MHz": 15.0}, "Au": {"Vzz_1e21_V_per_m2": -12.0, "asymmetry": 0.0, "Vzz_axis": "along c", "isotope": "197Au", "quadrupole_coupling_size_MHz": 159, "highest_NQR_line_MHz": 79.3}}}, "structure": {"cell": {"a": 7.878, "c": 21.724}, "sites": [["Ba", "9b", 0.005, 0.3602, 0], ["Ba", "9b", 0.0108, 0.6345, 0.5026], ["Rh", "3a", 0, 0, 0.242], ["Rh", "3a", 0, 0, 0.7406], ["Pd", "3a", 0, 0, 0.9321], ["Au", "3a", 0, 0, 0.4338]], "relaxed_in": "r²SCAN", "starting_structure": "a calculated one from the Alexandria database"}, "ground_state": {"method": "r²SCAN", "program": "our DFT code", "energy_above_hull_meV_per_atom": 61, "magnetic_order": "none", "kind_of_order_is_decided_in_this_method": false}, "notes_on_the_results": {"notes": ["By Löwdin's projections in our DFT code, Au's d orbitals hold 9.73 electrons, and dxy + dx²−y² − (dxz + dyz)/2 − dz² is 0.00, with z along the axis of Vzz. These counts move charge from anions to cations, so they compare only between sites with like neighbours, and to about 0.03 electron. A positive imbalance makes Vzz more positive, but uneven p orbitals, which aren't counted, often outweigh it.", "The gradient at Pd is what is left of large parts that cancel. In our repeats of gradients over 0.3 × 10²¹ V/m² that passed our other checks, our DFT code's and VASP's sizes differed by over a quarter at 3 of 36 sites of Pd.", "The gradient at Au is less sure than the known error says. Those of linear gold(I) were 11 to 38% too small, and those of square-planar gold(III) up to 1.9 mm/s off, most of all where the measured one is near zero.", "At Ba1, Ba2, Rh1, Rh2 and Pd, a coarser mesh of k-points may change the gradient by up to a quarter, or by 0.04 × 10²¹ V/m² where it is small."]}, "run_times": {"this_property": ["Our DFT code, r²SCAN single point with electric field gradients (10 atoms, 11×11×11 k-mesh): 94 s on 16 vCPUs (Intel Xeon).", "Our DFT code, r²SCAN single point with electric field gradients on a coarser k-mesh as a check (10 atoms, 448 k-points): 3.2 min on 4 vCPUs (Intel Xeon).", "Our DFT code, r²SCAN single point (10 atoms, 245 k-points): 21 s on 16 vCPUs (AMD EPYC).", "Together these used 43 vCPU-minutes."]}}